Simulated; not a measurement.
{"formula": "Sc5IrPd4", "space_group": "P4/mmm", "property": "Mössbauer parameters", "of": {"nucleus": "193Ir"}, "method": {"name": "r²SCAN", "program": "dft", "known_error": "These runs use the DFT code's usual PAW data, as the ground state did."}, "notes": ["The hyperfine field rests on the calculated magnetic order, leaves out its orbital and dipolar parts, which can be as large, and isn't given as a value. It has hardly been tested at this nucleus, and may be several times off.", "Spin–orbit coupling is left out, which can move the gradients at and beside Ir. In our tests it moved some heavy elements' by next to nothing, and Bi's in Bi₂Se₃ by over half.", "The gradients are those of the magnetic state, whose order, uneven filling of the orbitals or slight distortion can give a site a gradient or an asymmetry that the structure's symmetry forbids."], "caution": "Some of these results are doubtful; see the notes after them.", "structure": {"cell": {"a": 3.255, "c": 16.607}, "sites": [["Sc", "1a", 0, 0, 0], ["Sc", "2g", 0, 0, 0.2015], ["Sc", "2g", 0, 0, 0.4038], ["Ir", "1d", 0.5, 0.5, 0.5], ["Pd", "2h", 0.5, 0.5, 0.1012], ["Pd", "2h", 0.5, 0.5, 0.3018]], "relaxed_in": "r²SCAN", "starting_structure": "a calculated one from the Alexandria database"}, "values": {"sites": {"Ir": {"isomer_shift_mm_per_s": 1.38, "quadrupole_splitting_mm_per_s": -0.19, "contact_hyperfine_field_T": null}}}, "ground_state": {"method": "r²SCAN", "program": "dft", "energy_above_hull_meV_per_atom": 9, "magnetic_order": "antiferromagnetic", "kind_of_order_is_decided_in_this_method": false}, "notes_on_the_results": {"notes": ["The parameters are for atoms at rest. Velocities are for the γ ray of 73 keV. The splitting has the sign of eQVzz, for the ground level's tabulated quadrupole moment Q of +751 mb (Stone, IAEA, INDC(NDS)-0833, 2021).", "At Ir, a coarser mesh of k-points changes the quadrupole splitting by 0.05 mm/s.", "So its gradient, in 10²¹ V/m², isn't given as a value: Vzz = −1.23 along c and η = 0.", "At Ir the calculation gives a contact hyperfine field of size 44.0 T.", "By Löwdin's projections in the DFT code, Ir's d orbitals hold 8.13 electrons, and dxy + dx²−y² − (dxz + dyz)/2 − dz² is −0.06, with z along the axis of Vzz. These counts move charge from anions to cations, so they compare only between sites with like neighbours, and to about 0.03 electron. A positive imbalance makes Vzz more positive, but uneven p orbitals, which aren't counted, often outweigh it.", "The isomer shift is against Ir metal, from the density at the nucleus by a straight line that is fitted to the measured shifts of 7 sites. So few sites make the known error itself unsure, and five of them are complex ions, which we calculated in salts of our own choice.", "The remaining notes are on the crystal's structure and ground state.", "The magnetic order is undecided, since the lowest states are too close to rank with confidence. DFT often gives a metal weak moments that the real one lacks, so this one's may not be real."]}, "run_times": {"this_property": ["r²SCAN single point with electric field gradients (20 atoms, 578 k-points, spin-polarised): 1.8 min on 16 vCPUs (Intel Xeon).", "r²SCAN single point with electric field gradients on a coarser k-mesh as a check (20 atoms, 242 k-points, spin-polarised): 4.3 min on 4 vCPUs (Intel Xeon).", "r²SCAN single point (20 atoms, 242 k-points, spin-polarised): 1.9 min on 16 vCPUs (AMD EPYC).", "Together these used 76 vCPU-minutes."]}}